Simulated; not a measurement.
{"formula": "ScPd6Au5", "space_group": "Immm", "property": "optical response and colour of a metal", "method": {"name": "r²SCAN", "program": "dft", "known_error": "In our tests on 21 metals, its reflectance near 633 nm missed the measured one by 4 percentage points in the median, but by 19 to 28 in copper, TiN and AuAl₂, and in an earlier test by 38 in VN."}, "notes": ["The spectrum is that of independent particles, without local fields or spin–orbit coupling. The free electrons' damping isn't calculated, but taken as 0.1 eV. The transitions between bands are smeared by 0.1 eV, and their lifetimes, which would smooth peaks and dips, are left out.", "A reflectance is a flat surface's at normal incidence, and the colour is that of its mirror reflection in daylight. They and ε are means over polarisations. The film is free-standing and has that mean ε, and the sunlight is AM1.5G. The sphere is far smaller than the wavelength, and a value for a range is a mean over photon energy.", "r²SCAN puts the filled d bands of Au too high, so any transitions from them begin too low, in a true metal by some tenths of an eV.", "The lowest plasmon is taken as the first energy at which ε₁ rises through zero with an ε₂ under 2, or under 5 if that zero is sharp. The strongest peak of energy loss can lie far higher. Over 8 eV ε₁ often grazes zero, so the plasmon can be many eV wide, and another zero could have counted. Its energy hasn't been tested against measurement."], "values": {"unscreened_plasma_energy_of_free_electrons_eV": 4.33, "least_unscreened_plasma_energy_over_polarisations_eV": 3.98, "polarisation_of_plasmon_and_onset": "along b", "lowest_plasmon_eV": 20.98, "interband_onset_eV": null, "reflectance_percent": {"450 nm": 57, "550 nm": 57, "633 nm": 59, "650 nm": 58}, "permittivity_at_633_nm": {"ε1": -3.1, "ε2": 23}, "interband_ε2": {"0.5 eV": 90, "0.75 eV": 38, "1 eV": 30, "1.25 eV": 26, "1.5 eV": 23, "2 eV": 22, "3 eV": 13, "5 eV": 5.7}, "plasmonic_quality_−ε1/ε2_at_633_nm": 0.13, "colour_CIELAB": {"L*": 80, "a*": 1, "b*": 1, "C*": 1}, "sunlight_absorbed_by_an_opaque_piece_percent": 38, "daylight_through_a_10_nm_film_percent": 22, "width_of_hyperbolic_range_eV": 0.0, "absorption_of_a_small_sphere_in_water_um2_per_um3": {"400 to 700 nm": 15, "700 to 1350 nm": 5.3}, "mean_interband_ε2_from_800_to_2500_nm": 35}, "structure": {"cell": {"a": 4.135, "b": 7.678, "c": 12.276}, "sites": [["Sc", "2a", 0, 0, 0], ["Pd", "4h", 0, 0.252, 0.5], ["Pd", "8l", 0, 0.2482, 0.1654], ["Au", "2d", 0.5, 0, 0.5], ["Au", "4i", 0, 0, 0.3332], ["Au", "4j", 0.5, 0, 0.1648]], "relaxed_in": "r²SCAN", "starting_structure": "a calculated one from the Alexandria database"}, "ground_state": {"method": "r²SCAN", "program": "dft", "energy_above_hull_meV_per_atom": 0, "magnetic_order": "none"}, "notes_on_the_results": {"notes": ["The free electrons' plasma energy is 4.33 eV (4.4 along a, 4.6 along b and 4.0 along c). The plasmon is given for light polarised along b, where the crystal conducts best. That polarisation's ε₁ first rises through zero at 7.64 eV, but with an ε₂ of 2.9 that is too damped to count as a plasmon. With such a loss a zero counts only if its width is under a fifth of its energy, and this one's width is 5.16 eV. The lowest zero that is sharp, or has little loss, is the plasmon at 20.98 eV.", "For light polarised along b, the ε₂ of the transitions between bands is already over 1 at 0.3 eV, the lowest energy that is looked at, so no onset is given. A clear window, in which it stays under 1 just above the plasmon, is looked for only where the plasmon lies under 5 eV.", "At 633 nm, depending on the polarisation, it reflects 59% along a, 57% along b and 60% along c, a contrast of 3 points.", "The absorption of a small sphere of it in water has no strong, clear peak between 0.5 and 5 eV, but rises to 89 μm² per μm³ by 5 eV. The sphere's plasmon needs ε₁ near −3.5 and a small ε₂.", "From 7.21 eV to 8 eV, the highest that is looked at, ε₁ is negative for one polarisation and positive for another, and that is the widest of several such stretches. But to count as hyperbolic it has to be larger in size than ε₂ in both, and no such range is 0.05 eV wide. Within that stretch it comes nearest at 7.74 eV, where ε is −0.15 + 3.5i along a, 0.13 + 2.9i along b and −0.09 + 3.5i along c."]}, "run_times": {"this_property": ["r²SCAN single point with independent-particle optics (12 atoms, 324 k-points, 162-point k-mesh for the optics, 203 bands, k·p interpolation between the k-points): 3.0 min on 4 vCPUs (AMD EPYC)."]}}